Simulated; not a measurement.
{"defect": "Si in place of C (an antisite)", "place": "1.9 Å into the 4H-SiC from interface 1, 4H-SiC(1-100) under SiO₂", "stack": "SiO₂ on 4H-SiC(1-100)", "series": ["Si on the C site of 4H-SiC in a stack of SiO₂ on 4H-SiC(1-100), by its depth at interface 1, 4H-SiC(1-100) under SiO₂"], "model": "The clean cell has 265 atoms and is 12.3 × 10.1 Å in the plane. It repeats 13 Å of 4H-SiC and 12 Å of amorphous SiO₂, with no vacuum. In the plane the 4H-SiC has r²SCAN's lattice constant (a = 3.078 Å). The film is one small, fully bonded network of about 2.2 g/cm³, which stands in for the glass. Interface 1 has seven Si–O, four C–Si and three C–O bonds to the film. Interface 2 has seven Si–O, five C–Si and two C–O bonds to the film. The cell is one of 48 networks that were annealed by switching bonds under a model of springs, with four H atoms on chosen sorts of site. The learned potential PET-MAD relaxed the lowest, and r²SCAN chose among eight for a low energy, a clean gap, a small field in the channel and a usual density. The cell was aged until 47 anneals and pushes with PET-MAD proposed nothing that r²SCAN put 0.01 eV lower. r²SCAN then relaxed its atoms and its period. A real interface has many local structures, and this is only one.", "method": "Plane-wave PAW DFT in our DFT code, with waves that fade out about a cutoff of 510 eV and end at 561, the one k-point (¼, ¼, ¼) and 0.01 eV of Gaussian smearing. The meta-GGA r²SCAN and the screened hybrid HSE06 each relaxed all the atoms, at a fixed lattice. The learned potential PET-MAD, which knows no charge, relaxed 54 starts near this site and proposed 11 forms. Rough neutral single points, and then the relaxed states' orbitals, suggested which charges could be stable with the Fermi level between about -1.6 and 4.7 eV on HSE06's scale below. No charge past ±4 was tried, nor past ±2 in a cell that differs from the clean one only by an O atom or an added H. r²SCAN relaxed the likeliest forms, and some that were built by rule, with the charge +4, +3, +2, +1 or 0. In each charge that it held, it also relaxed any new form among the lowest two that another learned potential found from those forms and 32 or more distortions. That search had two rounds, whose starts and forms are counted together, repeats included. The second had more and other distortions, and handed up to twice as many forms to r²SCAN. HSE06 relaxed the lowest of them and further starts, with the charge +2, +1 or 0. Each charge's lowest state was then solved again, in every functional, with a free spin and a search for lower electronic states. A charge counts only if it stays at the defect. Its periodic images are removed by this study's own solution of Komsa and Pasquarello's model, with a Gaussian charge and a fitted dipole between layers of calculated permittivity, lined up at the far atoms. As a check, HSE06 relaxed each state again in a cell of twice the area, without that search. A layer's band edges are calculated apart, in the same functional on a k-mesh, and lined up by the potential at its inner atoms. They are the bulk material's, and lack a thin layer's confinement, though a monolayer's are those of the lone sheet. A crystal's have r²SCAN's shift from spin–orbit coupling, which nothing else has, and a glass's lie in the tails of its bands. No energy has vibrations or temperature.", "known_errors": "Against 10 measured levels of dangling bonds at Si and SiC under SiO₂, HSE06 was 0.58 eV off on average (28% of the gap). That failed our check, as it did no better between like cases than predicting no change. On Si its +1/0 levels were on average 0.31 eV too low (28%), and its 0/−1 levels 0.13 eV too high (12%). On SiC those of a C adatom over a second-layer C, which may not be the measured centre, were 2.01 eV too high (62%). On the hollow site, which was tried afterwards, its +1/0 level was 0.43 eV too low (13%), and its 0/−1 level 0.92 eV too high (28%). Against 46 measured levels of main-group defects in bulk crystals, placed in the middle of such stacks' channels, HSE06 gave a value for 43, and was 0.13 eV off on average (7% of the gap). That missed our marks, but beat predicting no change between like cases. Against 24 measured levels of transition metals placed likewise, HSE06 was 0.18 eV off on average (13% of the gap). That passed our check. Against 9 measured levels in insulators, which are less surely assigned, HSE06 gave a value for 7, and was 0.54 eV off on average (8% of the insulator's calculated gap), mostly too low. That missed our marks, but beat predicting no change between like cases. Against 36 measured valence offsets at insulators, HSE06 was 0.73 eV off on average (36% of their size), mostly too low. That missed our marks, but beat predicting no change between like cases. HSE06's isotropic hyperfine couplings were a median of 22% from 9 measured ones. That missed our marks, but beat predicting no change between like cases. A 4×4 k-mesh moved r²SCAN's formation energies of seven defects by up to 0.03 eV (about 1%) in a stack on Si that is 12 Å wide, and a Si vacancy's by 0.18 eV (about 5%) in one of 11 Å. The search for forms had one round unless the method says two, and it can miss a lower one, above all in a glass. After one round, a harder search put some charge over 0.1 eV lower in r²SCAN in 18 of 70 random defects, by 0.55 eV on average (19% of those formation energies) and up to 1.3. After two, a third round did so in 8 of 50 others, by 0.47 eV on average (23% of those formation energies) and up to 1.0. A state with fewer than two unpaired electrons had our DFT code's light search for lower electronic states, and its standard one lowered none of 180 such states. In 139 defects, VASP's r²SCAN levels on the same structures differed by 0.02 eV on average (0.8% of the first layer's HSE06 gap).", "notes": ["At a level outside the gap of 4H-SiC, one of the two charges would in time give its carrier to those bands. It stays at the defect here, since this thin cell's gap is wider or its own atoms hold it."], "conventions": "Edges, levels and orbitals count from each functional's own valence edge of 4H-SiC, where that layer comes nearest to the defect. A formation energy has the Fermi level there, and exchanges atoms with Si and graphite. A solid element has its r²SCAN structure, a dense k-mesh, and no spin unless it's Cr, Mn, Fe, Co or Ni. Atoms keep their numbers in the clean stack. The near atoms' places count from the defect's centre, with z across the layers. Each is at its periodic image nearest that, so a bond may cross the cell's edge. An IAO charge is an atom's charge in our DFT code's intrinsic atomic orbitals. A distortion includes any shift of whole layers against each other, which so small a cell can exaggerate.", "the_site_in_the_clean_stack_in_HSE06": {"atoms": [{"atom": "C130", "bonds_angstrom": ["Si 1.881", "Si 1.888", "Si 1.890", "Si 1.891"], "bond_angles_degrees": [108.7, 108.8, 108.8, 108.9, 109.0, 112.6], "iao_charge": -1.1}]}, "band_edges_eV": {"HSE06": {"4H-SiC": {"valence": 0.0, "conduction": 3.13}, "amorphous SiO₂": {"valence": -2.15, "conduction": 5.32}}, "HISS": {"4H-SiC": {"valence": 0.0, "conduction": 3.67}, "amorphous SiO₂": {"valence": -2.48, "conduction": 6.06}}, "TASK": {"4H-SiC": {"valence": 0.0, "conduction": 2.96}, "amorphous SiO₂": {"valence": -1.96, "conduction": 6.54}}, "r²SCAN": {"4H-SiC": {"valence": 0.0, "conduction": 2.6}, "amorphous SiO₂": {"valence": -1.73, "conduction": 4.64}}, "G₀W₀ from HSE06, in the bulk crystal, on HSE06's scale, with no like correction to the defect's levels": {"known_error": "G₀W₀'s edges aren't shown to be better than the hybrids'. It has no vertex terms or vibrations, its gap of Si is 1.41 eV, or 26% over the 1.12 measured at room temperature, and a start from r²SCAN made seven crystals' gaps 6 to 15% narrower.", "4H-SiC": {"valence": -0.68, "conduction": 3.01}}}, "lowest held charges as the Fermi level rises through the gap of 4H-SiC": {"HSE06": ["+1", "0"], "HISS": ["+1", "0"], "TASK": ["+1", "0"], "r²SCAN": ["+1", "0"]}, "charge_transition_levels": [{"charges": "+2/+1", "eV": {"HSE06": -0.45, "HISS": -0.4, "TASK": -0.49}, "against 4H-SiC": {"under the valence edge": ["HSE06", "HISS", "TASK"]}, "in_HSE06": {"both_charges_can_be_the_lowest": true, "mass_weighted_distortion_angstrom_root_u": 1.1, "from the edges of 4H-SiC, eV": {"over_valence": -0.45, "under_conduction": 3.59}, "from the edges of amorphous SiO₂, eV": {"over_valence": 1.7, "under_conduction": 5.77}, "at the fixed atoms of charge +2": {"vertical_level_eV": 0.01, "relaxation_energy_eV": 0.46}, "eV in a cell of twice the area": -0.39}}, {"charges": "+1/0", "eV": {"HSE06": 0.25, "HISS": 0.43, "TASK": 0.01, "r²SCAN": 0.0}, "against 4H-SiC": {"in the gap": ["HSE06", "HISS", "TASK", "r²SCAN"]}, "in_HSE06": {"both_charges_can_be_the_lowest": true, "mass_weighted_distortion_angstrom_root_u": 0.9, "from the edges of 4H-SiC, eV": {"over_valence": 0.25, "under_conduction": 2.88}, "from the edges of amorphous SiO₂, eV": {"over_valence": 2.41, "under_conduction": 5.07}, "at the fixed atoms of charge +1": {"vertical_level_eV": 0.71, "relaxation_energy_eV": 0.46}, "at the fixed atoms of charge 0": {"vertical_level_eV": -0.06, "relaxation_energy_eV": 0.32}, "eV in a cell of twice the area": 0.26}}], "U = E(q+1) + E(q−1) − 2E(q), in eV, by q": {"+1": {"HSE06": 0.71, "HISS": 0.83, "TASK": 0.5}}, "charge_states": [{"charge": "+2", "formation_energy_eV": {"HSE06": 4.21, "HISS": 4.1}, "in_HSE06": {"net_spin_moment_mu_B": 0, "atoms": [{"atom": "Si266", "bonds_angstrom": {"Si145": 2.181, "Si139": 2.182, "Si109": 2.243, "Si129": 2.434}, "bond_angles_degrees": [97.7, 104.1, 106.4, 111.2, 111.6, 122.5], "iao_charge": -0.07}], "new_bonds_angstrom": {"Si109–Si266": 2.24, "Si129–Si266": 2.43, "Si139–Si266": 2.18, "Si145–Si266": 2.18}, "largest_move_of_a_host_atom_angstrom": {"within 5 Å": 0.44, "beyond": 0.21}, "localised_orbitals": [{"eV": -0.17, "spin": "both", "filling": 0.0, "share_on_the_near_atoms": 0.7, "largest_shares": {"Si266": 0.24, "Si129": 0.13, "C138": 0.07, "C143": 0.05}}], "included_correction_for_periodic_images_eV": 0.4, "near_atoms_angstrom": {"Si266": [0.01, 0.14, 0.07], "Si109": [0.0, 0.62, -2.12], "Si139": [-1.88, 0.7, 1.01], "Si145": [1.94, 0.57, 0.98], "Si129": [-0.02, -2.29, -0.13], "C147": [1.57, 2.43, 0.78], "C138": [-1.57, -2.46, 0.89], "C143": [1.56, -2.55, 0.73], "C111": [-0.02, 2.5, -1.88], "C140": [-1.59, 2.54, 0.91], "O228": [-1.96, -0.07, 2.44], "O215": [2.15, -0.28, 2.36], "C136": [-3.2, 0.02, -0.05], "C107": [-0.02, -2.58, -1.91], "C98": [-1.58, -0.03, -2.8], "C101": [1.58, -0.04, -2.82], "C133": [3.24, -0.04, -0.12]}}, "change of HSE06's formation energy in a cell of twice the area, eV": -0.14}, {"charge": "+1", "formation_energy_eV": {"HSE06": 3.76, "HISS": 3.7, "r²SCAN": 4.11}, "in_HSE06": {"net_spin_moment_mu_B": 1, "atoms": [{"atom": "Si266", "bonds_angstrom": {"Si139": 2.178, "Si145": 2.178, "Si109": 2.214, "Si129": 2.277}, "bond_angles_degrees": [101.8, 106.8, 107.9, 109.8, 110.0, 119.1], "iao_charge": -0.2}], "new_bonds_angstrom": {"Si109–Si266": 2.21, "Si129–Si266": 2.28, "Si139–Si266": 2.18, "Si145–Si266": 2.18}, "largest_move_of_a_host_atom_angstrom": {"within 5 Å": 0.39, "beyond": 0.2}, "hirshfeld_spins": {"Si266": 0.24, "Si129": 0.16, "C138": 0.07, "C143": 0.06}, "hyperfine_couplings_MHz": [{"atom": "Si266", "isotope": "Si-29", "isotropic": -7.2, "principal_values": [-105.8, 41.8, 42.3]}, {"atom": "Si129", "isotope": "Si-29", "isotropic": -4.9, "principal_values": [-63.6, 24.0, 24.9]}, {"atom": "C138", "isotope": "C-13", "isotropic": 17.2, "principal_values": [7.5, 7.8, 36.2]}, {"atom": "C143", "isotope": "C-13", "isotropic": 9.9, "principal_values": [2.4, 2.8, 24.4]}], "localised_orbitals": [{"eV": 0.46, "spin": "down", "filling": 0.0, "share_on_the_near_atoms": 0.76, "largest_shares": {"Si266": 0.25, "Si129": 0.16, "C138": 0.07, "C143": 0.06}}], "included_correction_for_periodic_images_eV": 0.1, "near_atoms_angstrom": {"Si266": [0.0, 0.05, 0.03], "Si109": [0.0, 0.65, -2.1], "Si139": [-1.85, 0.69, 0.99], "Si145": [1.9, 0.59, 0.95], "Si129": [-0.03, -2.22, -0.12], "C147": [1.6, 2.45, 0.79], "C143": [1.56, -2.58, 0.73], "O228": [-1.95, -0.08, 2.42], "C138": [-1.59, -2.52, 0.9], "C140": [-1.59, 2.53, 0.9], "C111": [-0.01, 2.52, -1.9], "O215": [2.12, -0.27, 2.33], "C136": [-3.2, 0.01, -0.05], "C98": [-1.58, -0.03, -2.8], "C107": [-0.02, -2.6, -1.92], "C101": [1.58, -0.04, -2.82], "C133": [3.24, -0.03, -0.12]}}, "change of HSE06's formation energy in a cell of twice the area, eV": -0.08, "higher_forms_without_the_electronic_search": {"r²SCAN": [{"eV_higher": 1.99, "net_spin_moment_mu_B": 1, "new_bonds_angstrom": {"Si109–Si266": 2.21, "Si129–Si266": 2.33, "Si139–Si158": 2.49, "C140–Si266": 2.05, "Si145–Si266": 2.2}, "broken_bonds_angstrom": {"C140–Si158": 2.86}}]}}, {"charge": "0", "formation_energy_eV": {"HSE06": 4.01, "HISS": 4.12, "r²SCAN": 4.11}, "in_HSE06": {"net_spin_moment_mu_B": 0, "atoms": [{"atom": "Si266", "bonds_angstrom": {"Si145": 2.164, "Si139": 2.166, "Si129": 2.166, "Si109": 2.182}, "bond_angles_degrees": [105.1, 108.4, 108.8, 108.9, 108.9, 116.2], "iao_charge": -0.34}], "new_bonds_angstrom": {"Si109–Si266": 2.18, "Si129–Si266": 2.17, "Si139–Si266": 2.17, "Si145–Si266": 2.16}, "largest_move_of_a_host_atom_angstrom": {"within 5 Å": 0.37, "beyond": 0.1}, "localised_orbitals": [{"eV": 0.13, "spin": "both", "filling": 1.0, "share_on_the_near_atoms": 0.69, "largest_shares": {"Si266": 0.2, "Si129": 0.12, "C138": 0.06, "C143": 0.06}}], "included_correction_for_periodic_images_eV": 0.0, "near_atoms_angstrom": {"Si266": [0.0, 0.0, 0.0], "Si145": [1.86, 0.61, 0.92], "Si139": [-1.81, 0.69, 0.96], "Si129": [-0.04, -2.16, -0.11], "Si109": [0.0, 0.68, -2.07], "C147": [1.61, 2.47, 0.8], "O228": [-1.93, -0.09, 2.4], "O215": [2.09, -0.26, 2.31], "C140": [-1.59, 2.54, 0.9], "C143": [1.56, -2.62, 0.73], "C138": [-1.61, -2.57, 0.91], "C111": [-0.01, 2.54, -1.91], "C136": [-3.2, 0.0, -0.05], "C98": [-1.57, -0.03, -2.8], "C133": [3.23, -0.04, -0.12], "C101": [1.57, -0.03, -2.83], "C107": [-0.02, -2.63, -1.92]}}, "change of HSE06's formation energy in a cell of twice the area, eV": -0.08, "higher_forms_without_the_electronic_search": {"r²SCAN": [{"eV_higher": 2.6, "net_spin_moment_mu_B": 0, "new_bonds_angstrom": {"Si109–Si266": 2.2, "Si129–Si266": 2.32, "Si139–Si158": 2.31, "C140–Si266": 1.95, "Si145–Si266": 2.19}, "broken_bonds_angstrom": {"C140–Si158": 3.0}}]}}], "to_add_to_HSE06's_formation_energies_eV": {"with Si from 4H-SiC that is in equilibrium with the element C": 0.55, "with C from 4H-SiC that is in equilibrium with the element Si": -0.55}, "charges_tried_and_not_held": {"r²SCAN": {"+4": "a hole lay in the stack's own filled states, wholly or in part", "+3": "a hole lay in the stack's own filled states, wholly or in part", "+2": "a hole lay in the stack's own filled states, wholly or in part"}}, "agreement_of_the_functionals": {"formation_energies_of_one_sign": "3 of 3"}, "run_times": ["r²SCAN relaxation in our DFT code, 24 runs (265 atoms): 40 to 1,067 s each on 16 vCPUs (AMD EPYC, AMD EPYC 9755, Intel Xeon).", "search of the defect's forms with the learned potential PET-MAD, 2 runs (265 atoms): 226 to 424 s each on 16 vCPUs (AMD EPYC).", "r²SCAN single point with a search for lower states in our DFT code, 9 runs (265 atoms): 95 to 2,067 s each on 16 vCPUs (AMD EPYC, Intel Xeon).", "r²SCAN rough single points on the proposed forms in our DFT code, 3 runs (265 atoms): 51 to 86 s each on 16 vCPUs (Intel Xeon).", "relaxations with a learned potential, and not DFT, 6 runs (265 atoms): 7 to 9 s each on one shared H100.", "HSE06 relaxation in our DFT code, 3 runs (265 atoms): 244 to 1,890 s each on 16 vCPUs (AMD EPYC, Intel Xeon).", "HSE06 single point with a search for lower states in our DFT code (265 atoms): 29 s on one H200.", "HSE06 relaxation in our DFT code, 3 runs (265 to 530 atoms): 21 to 51 s each on one H100.", "HSE06 single point with a search for lower states in our DFT code, 6 runs (265 atoms): 464 to 4,552 s each on 32 vCPUs (AMD EPYC, Intel Xeon).", "HISS single point with a search for lower states in our DFT code, 3 runs (265 atoms): 925 to 2,678 s each on 32 vCPUs (AMD EPYC, Intel Xeon).", "HISS single point with a search for lower states in our DFT code (265 atoms): 60 s on one H100.", "TASK single point with a search for lower states in our DFT code, 4 runs (265 atoms): 78 to 366 s each on 16 vCPUs (AMD EPYC).", "HSE06 relaxation in our DFT code, 2 runs (530 atoms): 419 to 1,601 s each on 32 vCPUs (AMD EPYC, AMD EPYC 9755)."]}